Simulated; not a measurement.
{"formula": "Y2Fe2O7", "space_group": "Fd-3m", "property": "magnetic ground state among collinear orders", "method": {"name": "r²SCAN", "program": "dft", "known_error": "On oxides and halides that come out as metals without a U in our tests, it told rightly whether a magnet has a net moment or is an antiferromagnet in 25 of 44, and gave moments to 32 of 38 that have no magnetic order. Its competing phases and elements may have used any of our builds. Put on one zero, their energies agreed within 0.13 meV per atom in nine of ten, but about one magnetic run in fifty ended in another state."}, "notes": ["The moments are spins alone, and a site's is that within a sphere whose radius is about 0.4 of its atom's shortest bond.", "A label such as O2 counts that element's sites, in the structure's order.", "The polarisation is averaged over about 0.1 eV.", "Without a U, r²SCAN can turn an insulating oxide or halide with moments into a metal.", "r²SCAN can give a metal moments that are too large, or that the real one lacks, and can choose the wrong order."], "caution": "Some of these results are doubtful; see the notes after them.", "values": {"magnetic_order": "ferromagnetic", "kind_of_order_is_decided_in_this_method": true, "net_moment_μB_per_formula_unit": 8.0, "magnetisation_T": 0.75, "site_moments_μB": {"Fe": 3.36, "O2": 0.1}, "spin_polarisation_at_fermi_level_percent": 100, "whole_band_gap_of_the_insulating_spin_eV": 1.5, "list_of_orders": [{"order": "parallel spins", "energy_meV_per_magnetic_atom": 0}, {"order": "spins opposed in 2/3 of the Fe–Fe pairs at 3.53 Å and 1/3 at 6.11 Å", "energy_meV_per_magnetic_atom": 5.0}, {"order": "spins opposed in 1/3 of the Fe–Fe pairs at 3.53 Å and 2/3 at 6.11 Å", "energy_meV_per_magnetic_atom": 18.5}, {"order": "spins opposed in 2/3 of the Fe–Fe pairs at 3.53 Å and 2/3 at 6.11 Å", "energy_meV_per_magnetic_atom": 33}]}, "structure": {"origin_choice": 2, "cell": {"a": 9.98}, "sites": [["Y", "16c", 0, 0, 0], ["Fe", "16d", 0.5, 0.5, 0.5], ["O", "8a", 0.125, 0.125, 0.125], ["O", "48f", 0.4214, 0.125, 0.125]], "relaxed_in": "r²SCAN", "starting_structure": "a calculated one from the Materials Project"}, "ground_state": {"method": "r²SCAN", "program": "dft", "energy_above_hull_meV_per_atom": 0}, "notes_on_the_results": {"notes": ["By their coarse meshes of k-points, the list's energies can be several meV off.", "This is the lowest state found from five collinear starts. The list's distances and energies, per Fe, are from rougher runs with fewer k-points, on the structure relaxed from parallel spins. With the two compared states relaxed and with the full k-points, the best other state (spins opposed in 1/3 of the pairs at 3.53 Å and 2/3 at 6.11 Å) lies 4.7 meV per Fe higher. The list leaves out the state without moments, which lies at +1353.", "The Fe ions lie on a symmetry axis and, by a rough count from the net moment, may have their d level partly filled, and no run started from a Jahn–Teller distortion that alternates from ion to ion. So r²SCAN could have missed a gap that needs such a distortion, or an order of the orbitals or charges.", "It is a half-metal, with its gap in the minority spin."]}}